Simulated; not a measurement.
{"formula": "Sr4Al6WO16", "space_group": "I-43m", "property": "Bader charges", "method": {"name": "r²SCAN, with Bader's analysis of the density", "program": "our DFT code", "known_error": "In our tests on over 100 crystals, our DFT code's and VASP's mean charges of an element differed by 0.01 e in the median, and by about 0.3 e at most, in perchlorates, where our DFT code's match a calculation with all the electrons."}, "notes": ["Sites are numbered by element in the order of the structure's list, and are given only where an element's atoms differ by 0.05 e or more.", "A Bader charge is not an oxidation state: in a salt it's usually smaller, and in an alloy it also counts how the atoms share the space.", "Our own script averages the atoms' charges, and gives any maximum of the density on a bond between two like atoms of a non-metal or metalloid to those atoms.", "The values leave out spin–orbit coupling.", "The remaining notes are on the crystal's structure and ground state.", "In a wide-gap oxide of Ti, V, Nb, Ta, Mo or W, the gap in r²SCAN is typically 0 to 15% below the measured edge of absorption, by our tests."], "structure": {"cell": {"a": 9.532}, "sites": [["Sr", "8c", 0.2467, 0.2467, 0.2467], ["Al", "12d", 0.25, 0.5, 0], ["W", "2a", 0, 0, 0], ["O", "8c", 0.3927, 0.3927, 0.3927], ["O", "24g", 0.1582, 0.1582, 0.4953]], "relaxed_in": "r²SCAN", "starting_structure": "a calculated one from the Materials Project"}, "values": {"mean_charges_e": {"Sr": 1.67, "Al": 2.57, "W": 2.9, "O": -1.56}, "charges_of_unlike_sites_e": {"O1": -1.16, "O2": -1.7}, "mean_basin_volumes_Å3": {"Sr": 18.7, "Al": 3.5, "W": 12.3, "O": 19.8}}, "ground_state": {"method": "r²SCAN", "program": "our DFT code", "energy_above_hull_meV_per_atom": 21, "magnetic_order": "none"}, "run_times": {"this_property": ["Our DFT code, r²SCAN single point with Bader charges (27 atoms, 5×5×5 k-mesh): 20 s on 4 vCPUs (AMD EPYC)."]}}